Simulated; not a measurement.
{"formula": "HoPtSi", "space_group": "Pnma", "property": "relaxed structure and formation energy", "method": {"name": "r²SCAN", "program": "our DFT code", "known_error": "On compounds of trivalent lanthanides with 4f in the core in our tests, it missed measured volumes by 1.5% and five formation enthalpies by 0.1 eV per atom on average. Its competing phases and elements may have used one too. Put on one zero, their energies agreed within 0.13 meV per atom in nine of ten, but about one magnetic run in fifty ended in another state."}, "notes": ["A learned potential took the relaxation's first steps, and DFT finished it. No distortion of lower symmetry was looked for, except any that an order of spins or orbitals brings, so the crystal may be unstable against one.", "The values with spin–orbit coupling rest on a further run, with no atom moved. All the others leave it out. In our tests on six compounds, our DFT code and VASP differed by 0.01 eV per atom on average in the coupling's effect on the formation energy. The coupling's change in the states at the Fermi level is from a coarse mesh of k-points, which in our tests left it up to 0.06 per eV per atom off.", "The hull is built from a list of measured and predicted phases of these elements, in the same method. Most of those were relaxed by a learned potential and then loosely by DFT, which in a few left the potential's cell as it was.", "The states at the Fermi level are averaged over about 0.1 eV.", "The formation energy is relative to hcp Ho (taken without spin, though weak 5d moments would lower it by about 20 meV per atom), fcc Pt and diamond Si.", "A real form can lie above another if it is made at high pressure or temperature. DFT can also misrank two forms, as r²SCAN puts rutile above anatase, and hcp Co above bcc.", "Ho is calculated as trivalent, with its 4f electrons held in the core, so their moment and levels are left out. Its PAW file is pslibrary's, regenerated with an added f projector that was set by agreement with VASP.", "Holding 4f in the core leaves false steps in formation energy from one lanthanide to the next. The energy above the hull mostly cancels these steps. A frozen 4f shell overstates the lanthanides' contraction. In our r²SCAN tests against measured cells, insulators' volumes were typically 2% too large with Pr or Nd and 1 to 2% too small with Dy to Tm, against 0.5% too large with Y, La or Lu.", "Its values with spin–orbit coupling are our DFT code's without it, plus the changes that VASP finds in r²SCAN, since our DFT code can't add it with our PAW files that hold 4f electrons in the core."], "structure": {"cell": {"a": 6.96, "b": 4.258, "c": 7.412}, "sites": [["Ho", "4c", 0.0038, 0.25, 0.2013], ["Pt", "4c", 0.2998, 0.25, 0.915], ["Si", "4c", 0.1868, 0.25, 0.5882]], "relaxed_in": "r²SCAN", "before_relaxation": {"source": "a calculated one from the Materials Project", "space_group": "Pnma", "cell": {"a": 6.957, "b": 4.27, "c": 7.411}, "sites": [["Ho", "4c", 0.0034, 0.25, 0.2016], ["Pt", "4c", 0.2998, 0.25, 0.9151], ["Si", "4c", 0.1869, 0.25, 0.5874]]}}, "values": {"formation_energy_eV_per_atom": -1.308, "energy_above_hull_meV_per_atom": 8, "band_gap_eV": 0.0, "states_at_fermi_level_per_eV_per_atom": 0.4, "unenhanced_sommerfeld_coefficient_mJ_per_K2_per_mol_of_atoms": 0.95, "density_g_per_cm3": 11.74, "volume_Å3_per_atom": 18.31, "magnetic_order_without_4f_moments": "none", "formation_energy_with_spin_orbit_eV_per_atom": -1.288, "band_gap_with_spin_orbit_eV": 0.0, "states_at_fermi_level_with_spin_orbit_per_eV_per_atom": 0.41, "dimensions_of_bonding": 3, "is_polar": false, "nearest_neighbours_Å": {"Pt–Si": 2.49, "Ho–Si": 2.95}, "neighbours": {"Ho": "6 Si (2 at 2.95, 1 at 3.08 and 3 at 3.14 Å), 6 Pt at 2.96 to 3.18 Å and 4 Ho (2 at 3.55 and 2 at 3.67 Å)", "Pt": "4 Si (2 at 2.49, 1 at 2.55 and 1 at 2.69 Å) and 6 Ho at 2.96 to 3.18 Å", "Si": "4 Pt (2 at 2.49, 1 at 2.55 and 1 at 2.69 Å) and 6 Ho (2 at 2.95, 1 at 3.08 and 3 at 3.14 Å)"}, "shortest_distances_of_other_pairs_Å": {"Si–Si": 3.61, "Pt–Pt": 3.73}, "lowest_mixture_of_other_formulas": [{"formula": "Ho3Pt2Si3", "space_group": "Cmcm", "share_of_atoms": 0.533, "formation_energy_eV_per_atom": -1.213, "structure_is_from": "Alexandria"}, {"formula": "Ho2Pt3Si2", "space_group": "Pbam", "share_of_atoms": 0.467, "formation_energy_eV_per_atom": -1.326, "structure_is_by_analogy": true}], "energy_above_that_mixture_meV_per_atom": -42}, "measured": ["The measured magnetic order is antiferromagnetic, in a collinear pattern, at 1.5 K, by neutron diffraction (Penc et al., Journal of Physics: Condensed Matter, 1999). The calculation holds the 4f electrons of Ho in the core, and so leaves out their moments.", "The measured Néel temperature is 3.1 K, by neutron diffraction and magnetometry (Penc et al., Journal of Physics: Condensed Matter, 1999). The calculation holds the 4f electrons of Ho in the core, and so leaves out their moments.", "A real order can be non-collinear, or repeat over a longer distance than any of the few arrangements that are calculated."], "notes_on_the_results": {"notes": ["The crystal lies 8 meV per atom above another structure of this formula, one from Alexandria in space group Imm2. That structure has a formation energy of −1.316 eV per atom and 18.4 Å³ per atom, and is listed with 18 atoms in its primitive cell. On its own mesh of k-points, that structure's gap is zero in r²SCAN.", "The relaxed crystal is itself among the listed phases, one from the Materials Project, and the Materials Project or the COD lists a sample in its space group.", "No lower state came from starting with parallel spins."]}, "run_times": {"relaxation_and_ground_state": ["The learned potential PET-OMat, first guess at the structure, which DFT may not use (12 atoms): 12 s on 4 vCPUs (AMD EPYC).", "Our DFT code, r²SCAN single point, 5 runs (12 atoms): from 11 s (160 k-points, light settings) to 28 s (400 k-points) on 4 vCPUs (AMD EPYC), summing to 1.7 min.", "Our DFT code, r²SCAN relaxation, 2 runs (12 atoms): 13 s (168 k-points, 5 steps) and 15 s (400 k-points, 4 steps) on 16 vCPUs (AMD EPYC).", "Our DFT code, r²SCAN single point with band energies (12 atoms, 224 k-points, bands at 198 k-points): 11 s on 16 vCPUs (AMD EPYC)."]}}